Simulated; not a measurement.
{"formula": "RuAuAl2", "space_group": "Cmmm", "property": "Mössbauer parameters", "of": {"nucleus": "99Ru"}, "method": {"name": "r²SCAN", "program": "dft", "known_error": "In our tests its isomer shifts missed 11 measured ones by 0.06 mm/s on average, of a range of 1.9."}, "notes": ["The parameters are for atoms at rest. Velocities are for the γ ray of 89.4 keV. The coupling is eQVzz, for the excited level's tabulated quadrupole moment Q of +231 mb (Stone, IAEA, INDC(NDS)-0833, 2021).", "The isomer shift is against Ru metal, from the density at the nucleus by a straight line that is fitted to the measured shifts of 11 sites. Four of those are complex ions, which we calculated in salts of our own choice. We haven't compared this nucleus's calculated couplings with measured ones.", "Spin–orbit coupling is left out, which can move the gradients at and beside Au. In our tests it moved some heavy elements' by next to nothing, and Bi's in Bi₂Se₃ by over half."], "caution": "The crystal's structure or ground state is in some doubt; see the notes after the results.", "structure": {"cell": {"a": 5.817, "b": 6.394, "c": 3.096}, "sites": [["Ru", "2a", 0, 0, 0], ["Au", "2b", 0.5, 0, 0], ["Al", "4f", 0.25, 0.25, 0.5]], "relaxed_in": "r²SCAN", "starting_structure": "a calculated one from the Alexandria database"}, "values": {"sites": {"Ru": {"isomer_shift_mm_per_s": -0.55, "quadrupole_coupling_mm_per_s": -0.27, "Vzz_1e21_V_per_m2": -3.51, "asymmetry": 0.71, "Vzz_axis": "along c"}}}, "ground_state": {"method": "r²SCAN", "program": "dft", "energy_above_hull_meV_per_atom": 94, "magnetic_order": "none"}, "notes_on_the_results": {"notes": ["By Löwdin's projections, Ru's d orbitals hold 7.71 electrons, and dxy + dx²−y² − (dxz + dyz)/2 − dz² is +0.11, with z along the axis of Vzz. These counts move charge from anions to cations, so they compare only between sites with like neighbours, and to about 0.03 electron. A positive imbalance makes Vzz more positive, but uneven p orbitals, which aren't counted, often outweigh it.", "The remaining notes are on the crystal's structure and ground state.", "Another structure of this formula, one from Alexandria in space group P4/mmm, lies 79 meV per atom below the crystal."]}, "run_times": {"this_property": ["r²SCAN single point with electric field gradients, 2 runs (4 atoms): 16 s (6,656 k-points) and 21 s (17,576 k-points) on 16 vCPUs (Intel Xeon).", "r²SCAN single point (4 atoms, 3,840 k-points): 43 s on 4 vCPUs (Intel Xeon).", "Together these used 13 vCPU-minutes."]}}